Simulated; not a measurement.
{"formula": "C10H10ClNO3", "space_group": "P2_1", "property": "electric field gradients and quadrupole couplings", "method": {"name": "r²SCAN+rVV10", "program": "dft", "known_error": "In our tests on 74 crystals, 83 quadrupole couplings of various elements lay typically 10% from the measured ones, and within 25% four times in five, though small ones can be far off."}, "notes": ["The gradients are for atoms at rest. Vzz is the tensor's principal value of largest size. A coupling is the size of eQVzz/h, for the isotope's tabulated quadrupole moment Q (Stone, IAEA, INDC(NDS)-0833, 2021). A site's number counts its element's sites in the structure's order.", "Our tests had no ²H, and no ¹⁴N in a molecule. Where water or a CH₃, NH₃ or NH₄ group turns, a measured coupling is an average, and can be far smaller.", "The remaining notes are on the crystal's structure and ground state.", "In a crystal of molecules, the gap in r²SCAN+rVV10 was typically 35 to 45% narrower than by G₀W₀ in our tests."], "caution": "Some of these results are doubtful; see the notes after them.", "values": {"sites": {"C1": {"Vzz_1e21_V_per_m2": 2.59, "asymmetry": 0.1}, "C2": {"Vzz_1e21_V_per_m2": 3.2, "asymmetry": 0.43}, "C3": {"Vzz_1e21_V_per_m2": -2.85, "asymmetry": 0.15}, "C4": {"Vzz_1e21_V_per_m2": 2.77, "asymmetry": 0.29}, "C5": {"Vzz_1e21_V_per_m2": -2.25, "asymmetry": 0.9}, "C6": {"Vzz_1e21_V_per_m2": 3.23, "asymmetry": 0.26}, "C7": {"Vzz_1e21_V_per_m2": 2.72, "asymmetry": 0.13}, "C8": {"Vzz_1e21_V_per_m2": 4.94, "asymmetry": 0.31}, "C9": {"Vzz_1e21_V_per_m2": -3.48, "asymmetry": 0.79}, "C10": {"Vzz_1e21_V_per_m2": 2.55, "asymmetry": 0.21}, "H1": {"Vzz_1e21_V_per_m2": 2.64, "asymmetry": 0.07, "isotope": "2H", "quadrupole_coupling_size_MHz": 0.183, "highest_NQR_line_MHz": 0.14}, "H2": {"Vzz_1e21_V_per_m2": 2.6, "asymmetry": 0.06, "isotope": "2H", "quadrupole_coupling_size_MHz": 0.18, "highest_NQR_line_MHz": 0.137}, "H3": {"Vzz_1e21_V_per_m2": 2.72, "asymmetry": 0.05, "isotope": "2H", "quadrupole_coupling_size_MHz": 0.188, "highest_NQR_line_MHz": 0.143}, "H4": {"Vzz_1e21_V_per_m2": 2.86, "asymmetry": 0.07, "isotope": "2H", "quadrupole_coupling_size_MHz": 0.198, "highest_NQR_line_MHz": 0.152}, "H5": {"Vzz_1e21_V_per_m2": 3.48, "asymmetry": 0.18, "isotope": "2H", "quadrupole_coupling_size_MHz": 0.241, "highest_NQR_line_MHz": 0.191}, "H6": {"Vzz_1e21_V_per_m2": 2.63, "asymmetry": 0.06, "isotope": "2H", "quadrupole_coupling_size_MHz": 0.182, "highest_NQR_line_MHz": 0.139}, "H7": {"Vzz_1e21_V_per_m2": 2.84, "asymmetry": 0.07, "isotope": "2H", "quadrupole_coupling_size_MHz": 0.196, "highest_NQR_line_MHz": 0.151}, "H8": {"Vzz_1e21_V_per_m2": 2.61, "asymmetry": 0.04, "isotope": "2H", "quadrupole_coupling_size_MHz": 0.18, "highest_NQR_line_MHz": 0.137}, "H9": {"Vzz_1e21_V_per_m2": 2.88, "asymmetry": 0.06, "isotope": "2H", "quadrupole_coupling_size_MHz": 0.199, "highest_NQR_line_MHz": 0.153}, "H10": {"Vzz_1e21_V_per_m2": 2.8, "asymmetry": 0.04, "isotope": "2H", "quadrupole_coupling_size_MHz": 0.193, "highest_NQR_line_MHz": 0.147}, "O1": {"Vzz_1e21_V_per_m2": -11.9, "asymmetry": 0.78, "isotope": "17O", "quadrupole_coupling_size_MHz": 7.38, "highest_NQR_line_MHz": 2.02}, "O2": {"Vzz_1e21_V_per_m2": 16.6, "asymmetry": 0.95, "isotope": "17O", "quadrupole_coupling_size_MHz": 10.2, "highest_NQR_line_MHz": 2.73}, "O3": {"Vzz_1e21_V_per_m2": 15.7, "asymmetry": 0.72, "isotope": "17O", "quadrupole_coupling_size_MHz": 9.71, "highest_NQR_line_MHz": 2.69}, "N": {"Vzz_1e21_V_per_m2": -9.9, "asymmetry": 0.04, "isotope": "14N", "quadrupole_coupling_size_MHz": 4.89, "highest_NQR_line_MHz": 3.71}, "Cl": {"Vzz_1e21_V_per_m2": 35.1, "asymmetry": 0.12, "Vzz_axis": "towards a neighbouring C", "isotope": "35Cl", "quadrupole_coupling_size_MHz": 69.4, "highest_NQR_line_MHz": 34.8}}}, "structure": {"cell": {"a": 5.64, "b": 7.976, "c": 10.364, "beta": 89.81}, "sites": [["C", "2a", -0.0031, -0.0058, 0.4316], ["C", "2a", 0.0676, 0.2817, 0.8528], ["C", "2a", 0.0562, 0.0791, 0.3185], ["C", "2a", 0.1467, 0, 0.5375], ["C", "2a", 0.1632, 0.7174, 0.8536], ["C", "2a", 0.2327, 0.4303, 0.8299], ["C", "2a", 0.2699, 0.1666, 0.3098], ["C", "2a", 0.3419, 0.4983, 0.9549], ["C", "2a", 0.3573, 0.0895, 0.5282], ["C", "2a", 0.4212, 0.1718, 0.4151], ["H", "2a", -0.0248, 0.7209, 0.239], ["H", "2a", 0.0983, 0.8298, 0.1055], ["H", "2a", 0.0975, 0.9387, 0.627], ["H", "2a", 0.1689, 0.426, 0.5612], ["H", "2a", 0.1635, 0.0556, 0.9025], ["H", "2a", 0.2425, 0.458, 0.0399], ["H", "2a", 0.316, 0.2305, 0.221], ["H", "2a", 0.3716, 0.3978, 0.7603], ["H", "2a", 0.413, 0.7397, 0.59], ["H", "2a", 0.4718, 0.968, 0.0345], ["O", "2a", 0.0975, 0.8611, 0.8334], ["O", "2a", 0.1766, 0.1682, 0.9387], ["O", "2a", 0.3216, 0.6791, 0.9447], ["N", "2a", 0.1008, 0.5778, 0.7868], ["Cl", "2a", 0.4555, 0.6005, 0.3388]], "relaxed_in": "r²SCAN+rVV10", "starting_structure": "a measured one from the Crystallography Open Database"}, "ground_state": {"method": "r²SCAN+rVV10", "program": "dft", "energy_above_hull_meV_per_atom": 261, "magnetic_order": "none"}, "notes_on_the_results": {"notes": ["Among the atoms of Cl, Vzz lies along 2 different directions.", "By Löwdin's projections, Cl's p orbital along the axis of Vzz holds 1.28 electrons, and the two across it 1.94 each on average. These counts move charge from anions to cations, so they compare only between sites with like neighbours, and to about 0.03 electron. In our tests such counts followed large changes of a gradient, but not always those of about 10%.", "Where the asymmetry is near 1, Vzz's sign and axis say little.", "The remaining notes are on the crystal's structure and ground state.", "Its volume ends 8% smaller than in the measured structure from which it began. The calculation leaves out thermal and zero-point expansion."]}, "run_times": {"this_property": ["r²SCAN+rVV10 single point with electric field gradients (50 atoms, 90 k-points): 25 s on 16 vCPUs (AMD EPYC).", "r²SCAN+rVV10 single point (50 atoms, 90 k-points): 33 s on 16 vCPUs (AMD EPYC).", "Together these used 15 vCPU-minutes."]}}